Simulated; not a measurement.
{"formula": "Ca3Mg3In2", "space_group": "P-62m", "property": "orbital make-up of the electronic states", "method": {"name": "r²SCAN, with Löwdin's projections of the states", "program": "our DFT code", "known_error": "In our tests on 61 crystals, our DFT code and VASP agreed within 0.05 eV on a centre and 1 point on a share nine times in ten, but another choice of orbitals often changes a share by 10 to 60% of itself, and typically moves a centre by 0.1 eV, or by 0.3 for an early metal's d and 0.7 for a metal's p."}, "notes": ["Our DFT code projects the states on free atoms' orbitals, made orthogonal by Löwdin's method, and our own script averages over energy, so counts and shares are approximate.", "A shell's centre is the mean energy of the middle 80% of its filled states, over all its element's atoms, and its marks are the means around their 10% and 90% points. Its count includes its share of the bonds, so a formally empty shell has one too.", "Energies are from the Fermi level, and states are counted down to −17 eV. A shell may have gaps between its marks, so its centre is a mean and needn't be a level. Weight in a distant band can pull a mark far out, and the centre too.", "Densities of states are of both spins, and are converged to about 5%, except beside narrow peaks and in dips. Those at the Fermi level are averaged over about 0.1 eV, so beside a steep edge they take in its tail.", "The rest of the states lies in shells that aren't named, such as most elements' outer s, or in no orbital, as between the atoms. Most metals' empty p shells aren't projected on, so their neighbours' counts and shares take in part of that weight.", "The empty d shell of Ca is projected on for the shares, and not for the counts.", "The d shell of Ca is wide enough to take in part of the neighbours' states, so its weight at the Fermi level can be too high.", "These states are calculated without spin–orbit coupling, which would split In 5p."], "caution": "The crystal's structure or ground state is in some doubt; see the notes after the results.", "values": {"filled_shells": {"In 5s": {"electrons_per_atom": 1.7, "centre_eV": -5.41, "lower_mark_eV": -6.6, "upper_mark_eV": -2.1}, "In 5p": {"electrons_per_atom": 3.5, "centre_eV": -1.53, "lower_mark_eV": -3.3, "upper_mark_eV": -0.3}}, "states_at_the_fermi_level_per_eV_per_atom": 0.5, "mean_states_per_eV_per_atom_in_ranges_from_the_fermi_level": {"−1.5 to 0 eV": 0.56, "−0.3 to 0 eV": 0.56, "0 to 0.3 eV": 0.52, "0 to 1.5 eV": 0.63}, "shares_at_the_fermi_level_percent": {"Ca 3d": 36, "In 5p": 33, "In 5s": 2, "the rest": 30}, "states_at_the_fermi_level_per_eV_per_atom_of_its_element": {"Ca 3d": 0.48, "In 5s": 0.031, "In 5p": 0.65}}, "structure": {"cell": {"a": 7.879, "c": 4.399}, "sites": [["Ca", "3f", 0.4035, 0, 0], ["Mg", "3g", 0.7631, 0, 0.5], ["In", "2d", "1/3", "2/3", 0.5]], "relaxed_in": "r²SCAN", "starting_structure": "a calculated one from the Alexandria database"}, "ground_state": {"method": "r²SCAN", "program": "our DFT code", "energy_above_hull_meV_per_atom": 99, "magnetic_order": "ferromagnetic", "kind_of_order_is_decided_in_this_method": false}, "notes_on_the_results": {"notes": ["Within 1.5 eV of the Fermi level the density of states, per eV and atom and averaged over about 0.1 eV, is highest (0.77) at +0.65 eV. Within 1.5 eV of the Fermi level it is lowest (0.37) at the lower end of that range.", "The remaining notes are on the crystal's structure and ground state.", "The magnetic order is undecided, since the lowest states are too close to rank with confidence. DFT often gives a metal weak moments that the real one lacks, so this one's may not be real."]}, "run_times": {"this_property": ["Our DFT code, r²SCAN single point with density of states, 4 runs (8 atoms, 1,500-point k-mesh for the density of states, spin-polarised): from 49 s (200 k-points) to 1.9 min (768 k-points) on 16 vCPUs (AMD EPYC), summing to 4.9 min.", "Of these, the runs added for the analysis of the shells (methods run: r²SCAN) used 44 vCPU-minutes.", "Of these, the runs added for the analysis of the Fermi level (methods run: r²SCAN) used 34 vCPU-minutes.", "A calculation may also rest on runs that weren't added for it."]}}